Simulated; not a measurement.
{"formula": "Nb2IrGa", "space_group": "Pmmm", "property": "Bader charges", "method": {"name": "r²SCAN, with Bader's analysis of the density", "program": "our DFT code", "known_error": "In our tests on over 100 crystals, our DFT code's and VASP's mean charges of an element differed by 0.01 e in the median, and by about 0.3 e at most, in perchlorates, where our DFT code's match a calculation with all the electrons."}, "notes": ["A Bader charge is not an oxidation state: in a salt it's usually smaller, and in an alloy it also counts how the atoms share the space.", "Our own script averages the atoms' charges, and gives any maximum of the density on a bond between two like atoms of a non-metal or metalloid to those atoms.", "Electrons between the atoms, as in an electride, count as an atom's unless the density has a maximum there.", "The values leave out spin–orbit coupling."], "structure": {"cell": {"a": 2.855, "b": 4.054, "c": 5.514}, "sites": [["Nb", "2q", 0, 0, 0.2458], ["Ir", "1f", 0.5, 0.5, 0], ["Ga", "1h", 0.5, 0.5, 0.5]], "relaxed_in": "r²SCAN", "starting_structure": "a calculated one from the Alexandria database"}, "values": {"mean_charges_e": {"Nb": 0.9, "Ir": -1.44, "Ga": -0.35}, "mean_basin_volumes_Å3": {"Nb": 14.1, "Ir": 20.3, "Ga": 15.3}}, "ground_state": {"method": "r²SCAN", "program": "our DFT code", "energy_above_hull_meV_per_atom": 62, "magnetic_order": "none"}, "run_times": {"this_property": ["Our DFT code, r²SCAN single point with Bader charges (4 atoms, 3,240 k-points): 17 s on 4 vCPUs (AMD EPYC)."]}}